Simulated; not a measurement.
{"formula": "MnBC5O5Cl2", "space_group": "Fdd2", "property": "relaxed structure and formation energy", "method": {"name": "r²SCAN+U+rVV10 (U = 1.7 eV on Mn)", "program": "dft", "known_error": "On crystals of molecules or chains in our tests, it missed measured formation enthalpies by 0.07 eV per atom and volumes by 3% on average. Its competing phases and elements may have used any of our builds. Put on one zero, their energies agreed within 0.13 meV per atom in nine of ten, but about one magnetic run in fifty ended in another state."}, "notes": ["The hull is built from a list of measured and predicted phases of these elements, in the same method. Most of those were relaxed by a learned potential and then loosely by DFT, which in a few left the potential's cell as it was.", "The energies of the metals with a U, and of O₂, F₂ and Cl₂, each have a shift that is fitted to measured formation enthalpies.", "A label such as C1 counts that element's sites, in the structure's order.", "Our list of phases has no other structure of this formula, so none was compared.", "In our tests on oxides, the gap in r²SCAN with a U missed measured ones by 0.5 eV on average, and was about as often too wide as too narrow."], "structure": {"cell": {"a": 6.55, "b": 23.412, "c": 11.868}, "sites": [["Mn", "8a", 0, 0, 0], ["B", "8a", 0, 0, 0.1766], ["C", "8a", 0, 0, 0.8453], ["C", "16b", 0.0016, 0.2152, 0.2702], ["C", "16b", 0.1231, 0.071, 0.0064], ["O", "8a", 0, 0, 0.7492], ["O", "16b", 0.0549, 0.3652, 0.2621], ["O", "16b", 0.1004, 0.0572, 0.538], ["Cl", "16b", 0.0208, 0.4371, 0.7594]], "relaxed_in": "r²SCAN+U+rVV10 (U = 1.7 eV on Mn)", "before_relaxation": {"source": "a measured one from the Crystallography Open Database", "space_group": "Fdd2", "cell": {"a": 6.776, "b": 23.778, "c": 12.024}, "sites": [["Mn", "8a", 0, 0, 0], ["B", "8a", 0, 0, 0.1714], ["C", "8a", 0, 0, 0.845], ["C", "16b", 0.0072, 0.2152, 0.267], ["C", "16b", 0.1228, 0.0699, 0.0068], ["O", "8a", 0, 0, 0.7519], ["O", "16b", 0.0538, 0.3625, 0.2618], ["O", "16b", 0.111, 0.0565, 0.5318], ["Cl", "16b", 0.0229, 0.4387, 0.755]]}}, "values": {"formation_energy_eV_per_atom": -0.685, "energy_above_hull_meV_per_atom": 664, "band_gap_eV": 4.12, "gap_is_direct": true, "least_direct_gap_eV": 4.12, "density_g_per_cm3": 2.02, "volume_Å3_per_atom": 16.25, "magnetic_order": "none", "dimensions_of_bonding": 0, "is_polar": true, "nearest_neighbours_Å": {"C–O": 1.14, "B–Cl": 1.78, "Mn–C": 1.84}, "neighbours": {"Mn": "5 C (3 at 1.84 and 2 at 1.85 Å) and 1 B at 2.10 Å [MnC₅B octahedron, angles 82 to 98°]", "B": "2 Cl at 1.78 Å (113° apart) and 1 Mn at 2.10 Å", "C1, C2 and C3": "1 O at 1.14 Å and 1 Mn at 1.84 to 1.85 Å (O–C–Mn 177 to 180°)", "O1, O2 and O3": "1 C at 1.14 Å", "Cl": "1 B at 1.78 Å"}, "lowest_mixture_of_other_formulas": [{"formula": "CO2", "space_group": "Pa-3", "share_of_atoms": 0.375, "formation_energy_eV_per_atom": -1.419, "structure_is_from": "the Materials Project"}, {"formula": "C", "share_of_atoms": 0.232}, {"formula": "MnCl2", "space_group": "R-3m", "share_of_atoms": 0.214, "formation_energy_eV_per_atom": -1.635, "structure_is_from": "the Materials Project"}, {"formula": "B2O3", "space_group": "Cmc2_1", "share_of_atoms": 0.179, "formation_energy_eV_per_atom": -2.614, "structure_is_from": "the Materials Project"}], "energy_above_that_mixture_meV_per_atom": 664}, "measured": ["Measured at 173 K: a = 6.776 Å, b = 23.778 Å and c = 12.024 Å (Braunschweig et al., Organometallics, 2006; COD 4075571). The relaxed volume is 6.1% smaller. In the measured cell, the relaxed fractional coordinates put every atom within 0.09 Å of its measured place.", "Measured: volume 17.30 Å³/atom (173 K, diffraction)."], "notes_on_the_results": {"notes": ["DFT reaches this structure both by itself and after a learned potential has taken the relaxation's first steps. No distortion of lower symmetry was looked for, except any that an order of spins or orbitals brings, so the crystal may be unstable against one.", "Its volume ends 6% smaller than in the measured structure from which it began. The calculation leaves out thermal and zero-point expansion.", "The strongest bonds, judged by their lengths, form separate MnBC₅O₅Cl₂ groups, and the shortest contact between those is O–O at 2.92 Å.", "The formation energy is relative to Mn's fitted energy, α-rhombohedral B, graphite, O₂'s fitted energy and Cl₂'s fitted energy.", "The relaxed crystal is itself among the listed phases, and the Materials Project or the COD lists a sample in its space group.", "No moments survive from a start with parallel spins.", "Occupations of the d shells' natural orbitals, out of 1 for each spin, with U = 1.7 eV on Mn: Mn, 0.74, 0.70 × 2, 0.49, 0.39 in both spins.", "The band gap is direct, at Γ."]}, "run_times": {"relaxation_and_ground_state": ["The learned potential PET-OMat, first guess at the structure, which DFT may not use (28 atoms): 12 s on 4 vCPUs (Intel Xeon).", "r²SCAN+U+rVV10 single point, 2 runs (28 atoms, 20 k-points, spin-polarised): 14 to 17 s each on 16 vCPUs (AMD EPYC).", "r²SCAN+U+rVV10 relaxation, 4 runs (28 atoms): from 11 s (20 k-points, 2 steps) to 29 s (20 k-points, 9 steps) on 16 vCPUs (AMD EPYC), summing to 71 s.", "r²SCAN+U+rVV10 single point with band energies, 2 runs (28 atoms, 96 k-points): 14 s (bands at 4 k-points) and 19 s (bands at 32 k-points) on 16 vCPUs (AMD EPYC).", "Together these used 37 vCPU-minutes."]}}